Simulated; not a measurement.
{"formula": "CaAg3Zn8", "space_group": "P3m1", "property": "orbital make-up of the electronic states", "method": {"name": "r²SCAN, with Löwdin's projections of the states", "program": "our DFT code", "known_error": "In our tests on 61 crystals, our DFT code and VASP agreed within 0.05 eV on a centre and 1 point on a share nine times in ten, but another choice of orbitals often changes a share by 10 to 60% of itself, and typically moves a centre by 0.1 eV, or by 0.3 for an early metal's d and 0.7 for a metal's p."}, "notes": ["Our DFT code projects the states on free atoms' orbitals, made orthogonal by Löwdin's method, and our own script averages over energy, so counts and shares are approximate.", "A shell's centre is the mean energy of the middle 80% of its filled states, over all its element's atoms, and its marks are the means around their 10% and 90% points. Its count includes its share of the bonds, so a formally empty shell has one too.", "In our tests against measurement (in arXiv:1505.05245 and arXiv:2007.11150), r²SCAN put the d states of Zn and Cd 1.6 to 3.2 eV too high.", "Energies are from the Fermi level, and states are counted down to −12 eV, or −17 for Zn 3d. A shell may have gaps between its marks, so its centre is a mean and needn't be a level. Weight in a distant band can pull a mark far out, and the centre too.", "Densities of states are of both spins, and are converged to about 5%, except beside narrow peaks and in dips. Those at the Fermi level are averaged over about 0.1 eV, so beside a steep edge they take in its tail.", "The empty d shell of Ca is projected on for the shares, and not for the counts.", "The d shell of Ca is wide enough to take in part of the neighbours' states, so its weight at the Fermi level can be too high."], "caution": "Some of these results are doubtful; see the notes after them.", "structure": {"cell": {"a": 5.096, "c": 8.577}, "sites": [["Ca", "1a", 0, 0, 0], ["Ag", "1a", 0, 0, 0.3687], ["Ag", "1b", "1/3", "2/3", 0.4981], ["Ag", "1b", "1/3", "2/3", 0.8564], ["Zn", "1c", "2/3", "1/3", 0.4437], ["Zn", "1c", "2/3", "1/3", 0.9351], ["Zn", "3d", 0.4977, 0.5023, 0.2026], ["Zn", "3d", 0.8362, 0.1638, 0.684]], "relaxed_in": "r²SCAN", "starting_structure": "a calculated one from the Alexandria database"}, "values": {"filled_shells": {"Ag 4d": {"electrons_per_atom": 9.9, "centre_eV": -5.08, "lower_mark_eV": -6.0, "upper_mark_eV": -4.2}, "Zn 3d": {"electrons_per_atom": 10.0, "centre_eV": -7.93, "lower_mark_eV": -8.5, "upper_mark_eV": -7.4}}, "states_at_the_fermi_level_per_eV_per_atom": 0.24, "mean_states_per_eV_per_atom_in_ranges_from_the_fermi_level": {"−1.5 to 0 eV": 0.28, "−0.3 to 0 eV": 0.2, "0 to 0.3 eV": 0.25, "0 to 1.5 eV": 0.28}, "shares_at_the_fermi_level_percent": {"Ca 3d": 13, "Ag 4d": 4, "Zn 3d": 2, "the rest": 81}, "states_at_the_fermi_level_per_eV_per_atom_of_its_element": {"Ca 3d": 0.38, "Ag 4d": 0.038, "Zn 3d": 0.006}}, "ground_state": {"method": "r²SCAN", "program": "our DFT code", "energy_above_hull_meV_per_atom": 72, "magnetic_order": "none"}, "notes_on_the_results": {"notes": ["Within 1.5 eV of the Fermi level the density of states, per eV and atom and averaged over about 0.1 eV, is highest (0.38) at −0.70 eV. Within 1.5 eV of the Fermi level it is lowest (0.18) at −0.25 eV.", "The rest of the states lies in shells that aren't named, such as most elements' outer s, or in no orbital, as between the atoms. At the Fermi level it is so large that the named shells are a poor description. Most metals' empty p shells aren't projected on, so their neighbours' counts and shares take in part of that weight."]}, "run_times": {"this_property": ["Our DFT code, r²SCAN single point with density of states, 2 runs (12 atoms, 256 k-points, 1,800-point k-mesh for the density of states): 32 to 48 s each on 16 vCPUs (AMD EPYC).", "Of these, the runs added for the analysis of the shells (methods run: r²SCAN) used 8.5 vCPU-minutes.", "Of these, the runs added for the analysis of the Fermi level (methods run: r²SCAN) used 13 vCPU-minutes.", "A calculation may also rest on runs that weren't added for it."]}}